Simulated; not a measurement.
{"formula": "NiP4O11", "space_group": "P2_1/c", "property": "dielectric response", "method": {"name": "r²SCAN+U (U = 2.4 eV on Ni) finite displacements for the vibrations and the Born charges, by forces and Berry phases, and HSE06 perturbation theory for the electronic permittivity, at 0 K, in its magnetic order", "program": "dft", "known_error": "In our tests of this method on magnetic insulators in which HSE06 gave a value, most of them with a U, the electronic permittivity was typically 5% from the measured one (12 crystals, whose mean errors reached 10%), and the static one typically 7% (15, many measured at room temperature, whose mean errors reached 21%)."}, "notes": ["Perturbation theory here doesn't take r²SCAN with spin, so the electronic permittivity is HSE06's, on the same structure.", "The indices and the reflectance, at normal incidence, hold well below the gap and above the vibrations, and the polarisability is by Clausius and Mossotti's relation. A single permittivity is a mean over directions, and the single index and the reflectance follow from the mean electronic permittivity. The principal indices are listed lowest first, and the birefringence is their spread.", "Tensors have x along a and y in the plane of a and b, and a Born tensor is that of the atom at its site's listed position, with a row for each direction of the field. An element's sites are numbered in the structure's order.", "The listed frequencies are harmonic, at Γ and transverse, with each degenerate set given once. Stability away from Γ wasn't calculated.", "The remaining notes are on the crystal's structure and ground state.", "In our tests on oxides of divalent Mn or Ni, the gap in r²SCAN with a U was mostly too narrow, by up to 1.8 eV.", "r²SCAN+U can choose the wrong magnetic order, or give one to a crystal that really has none."], "caution": "The crystal's structure or ground state is in some doubt; see the notes after the results.", "structure": {"cell": {"a": 9.407, "b": 8.044, "c": 13.187, "beta": 123.54}, "sites": [["Ni", "4e", 0.2473, 0.0147, 0.2806], ["P", "4e", 0.1367, 0.1131, 0.8251], ["P", "4e", 0.3153, 0.6123, 0.2552], ["P", "4e", 0.3307, 0.6256, 0.0428], ["P", "4e", 0.3307, 0.5003, 0.5729], ["O", "4e", 0.0113, 0.5799, 0.6675], ["O", "4e", 0.1504, 0.242, 0.264], ["O", "4e", 0.1702, 0.5533, 0.2693], ["O", "4e", 0.2274, 0.5412, 0.9244], ["O", "4e", 0.2465, 0.071, 0.1281], ["O", "4e", 0.2515, 0.568, 0.1209], ["O", "4e", 0.2751, 0.6793, 0.5205], ["O", "4e", 0.3075, 0.1045, 0.9643], ["O", "4e", 0.3655, 0.7135, 0.7897], ["O", "4e", 0.4675, 0.0134, 0.8374], ["O", "4e", 0.4822, 0.118, 0.3797]], "relaxed_in": "r²SCAN+U (U = 2.4 eV on Ni)", "starting_structure": "a measured one from the Crystallography Open Database"}, "values": {"static_permittivity": 4.68, "electronic_permittivity": 2.44, "ionic_permittivity": 2.24, "refractive_index": 1.56, "principal_refractive_indices": [1.547, 1.559, 1.58], "birefringence": 0.033, "reflectance_below_the_gap": 0.048, "electronic_polarisability_Å3_per_formula_unit": 16.1, "static_permittivity_tensor": [[4.48, 0, -0.45], [0, 4.56, 0], [-0.45, 0, 5.0]], "electronic_permittivity_tensor": [[2.44, 0, -0.05], [0, 2.43, 0], [-0.05, 0, 2.45]], "born_charges_e": [{"site": "Ni", "mean": 2.35, "tensor": [[2.48, 0.12, 0.05], [-0.08, 2.37, 0.06], [-0.16, 0.11, 2.2]]}, {"site": "P1", "mean": 3.63, "tensor": [[3.7, -0.51, -0.44], [-0.14, 3.56, -0.61], [0.64, 0.07, 3.63]]}, {"site": "P2", "mean": 3.62, "tensor": [[3.81, -0.46, -0.43], [0.54, 3.43, -0.43], [-0.23, -0.38, 3.63]]}, {"site": "P3", "mean": 3.55, "tensor": [[3.15, 0.02, -0.25], [-0.33, 3.74, -0.09], [-0.54, 0.17, 3.76]]}, {"site": "P4", "mean": 3.62, "tensor": [[3.34, 0.3, 0.15], [-0.57, 3.58, -0.42], [-0.27, 0.43, 3.95]]}, {"site": "O1", "mean": -1.44, "tensor": [[-2.15, 0.27, -0.23], [0.16, -1.0, -0.08], [-0.56, 0.1, -1.16]]}, {"site": "O2", "mean": -1.4, "tensor": [[-1.19, 0.28, 0.11], [0.51, -2.03, -0.42], [0.02, -0.22, -0.99]]}, {"site": "O3", "mean": -1.72, "tensor": [[-2.29, -1.03, 0.48], [-1.04, -1.82, 0.35], [0.44, 0.48, -1.04]]}, {"site": "O4", "mean": -1.41, "tensor": [[-0.99, 0.11, 0.19], [0.07, -1.15, -0.49], [0.15, -0.49, -2.08]]}, {"site": "O5", "mean": -1.32, "tensor": [[-1.51, 0.15, 0.51], [0.08, -0.97, -0.09], [0.61, -0.04, -1.46]]}, {"site": "O6", "mean": -1.67, "tensor": [[-1.7, -0.06, 1.08], [-0.26, -0.93, 0.2], [1.07, -0.02, -2.36]]}, {"site": "O7", "mean": -1.74, "tensor": [[-0.84, -0.21, 0.02], [-0.21, -3.33, 0.26], [0.07, -0.01, -1.03]]}, {"site": "O8", "mean": -1.7, "tensor": [[-1.08, -0.02, 0.03], [-0.13, -1.1, 0.6], [-0.06, 0.68, -2.93]]}, {"site": "O9", "mean": -1.36, "tensor": [[-1.04, -0.25, 0.14], [-0.03, -2.01, 0.08], [0.1, 0.05, -1.02]]}, {"site": "O10", "mean": -1.68, "tensor": [[-2.01, -0.44, -0.91], [-0.57, -1.26, -0.6], [-0.95, -0.48, -1.77]]}, {"site": "O11", "mean": -1.36, "tensor": [[-1.67, -0.15, -0.5], [-0.38, -1.07, -0.27], [-0.31, -0.06, -1.33]]}], "infrared_active_frequencies_cm-1": [78, 86, 93, 97, 113, 119, 120, 139, 141, 151, 152, 164, 171, 172, 192, 194, 205, 208, 214, 215, 226, 227, 241, 259, 260, 265, 274, 280, 291, 304, 307, 310, 311, 326, 332, 345, 358, 370, 380, 387, 401, 414, 423, 432, 435, 446, 456, 461, 463, 467, 470, 484, 495, 503, 514, 531, 537, 547, 560, 583, 589, 637, 643, 683, 687, 716, 720, 755, 756, 785, 787, 935, 951, 985, 991, 1013, 1041, 1063, 1073, 1078, 1085, 1169, 1176, 1179, 1179, 1268, 1276, 1309, 1311, 1344, 1347, 1384, 1397], "permittivity_that_each_adds": [0.0, 0.0, 0.0, 0.03, 0.01, 0.01, 0.0, 0.0, 0.02, 0.01, 0.01, 0.0, 0.01, 0.01, 0.0, 0.01, 0.09, 0.01, 0.08, 0.02, 0.01, 0.05, 0.01, 0.02, 0.06, 0.04, 0.0, 0.0, 0.0, 0.02, 0.03, 0.01, 0.02, 0.07, 0.02, 0.0, 0.03, 0.04, 0.02, 0.0, 0.0, 0.09, 0.02, 0.08, 0.03, 0.01, 0.09, 0.15, 0.0, 0.02, 0.0, 0.0, 0.12, 0.03, 0.01, 0.03, 0.03, 0.02, 0.0, 0.01, 0.0, 0.0, 0.0, 0.0, 0.03, 0.05, 0.02, 0.0, 0.05, 0.0, 0.01, 0.03, 0.12, 0.08, 0.04, 0.01, 0.02, 0.03, 0.0, 0.01, 0.03, 0.01, 0.01, 0.01, 0.0, 0.02, 0.0, 0.04, 0.0, 0.04, 0.02, 0.0, 0.01], "other_optical_frequencies_cm-1": [68, 74, 82, 87, 95, 99, 105, 111, 118, 120, 125, 138, 142, 148, 151, 157, 164, 185, 189, 197, 200, 205, 224, 225, 232, 232, 256, 258, 266, 284, 292, 295, 297, 300, 308, 319, 323, 331, 354, 362, 374, 378, 391, 398, 407, 408, 424, 429, 455, 458, 460, 467, 475, 475, 492, 504, 505, 518, 531, 535, 548, 552, 570, 575, 652, 667, 693, 697, 726, 728, 744, 746, 787, 790, 924, 932, 953, 988, 1026, 1031, 1068, 1074, 1089, 1090, 1169, 1173, 1179, 1189, 1265, 1282, 1319, 1324, 1339, 1340, 1349, 1396], "highest_polar_longitudinal_frequency_cm-1": 1407}, "ground_state": {"method": "r²SCAN+U", "program": "dft", "energy_above_hull_meV_per_atom": 0, "magnetic_order": "ferromagnetic", "kind_of_order_is_decided_in_this_method": false}, "notes_on_the_results": {"notes": ["Of the 2.24 that the ions add to the mean permittivity, 0.15 comes from the vibration at 461 cm⁻¹ (kinetic energy 75% O and 23% P). The polar vibrations' mean frequency, weighted by what each adds and taken over inverse squares, is 370 cm⁻¹. That leaves out those under 171 cm⁻¹, which together add only 0.09.", "The lowest optical vibration's kinetic energy is 65% O, 24% P and 11% Ni, and the highest one's 57% O and 43% P.", "The structure's symmetry forbids piezoelectricity.", "For comparison, the crystal was relaxed again and calculated wholly in PBEsol, with a U of 6.2 eV on Ni. Its volume there is 1.3% larger. Its gap on the k-mesh is then 4.88 eV. That gives a mean electronic permittivity of 2.61 and a static one of 4.97, with the lowest vibration at 64 cm⁻¹. That relaxation, and any run in PBEsol with phonons or Berry phases, count in this record's times, but not in its values.", "The remaining notes are on the crystal's structure and ground state.", "The magnetic order is undecided, since the lowest states are too close to rank with confidence."]}, "run_times": {"this_property": ["r²SCAN+U finite-difference Γ-point phonons with their ground state (64 atoms, 12 k-points, spin-polarised): 68 min on 16 vCPUs (Intel Xeon).", "r²SCAN+U single point with Berry-phase polarisation, 97 runs (64 atoms, 18 k-points, spin-polarised): 35 s to 2.8 min each on 16 vCPUs, summing to 2.1 h.", "HSE06 single point (64 atoms, 4 k-points, spin-polarised): 54 s on 16 vCPUs (AMD EPYC).", "HSE06 DFPT permittivity and Born charges with their ground state (64 atoms, 4 k-points, further k-points of its own for the field's response, spin-polarised): 15 min on 32 vCPUs (Intel Xeon).", "PBEsol+U single point, 2 runs (64 atoms, spin-polarised): 16 s (12 k-points) and 50 s (48 k-points) on 16 vCPUs (Intel Xeon).", "PBEsol+U relaxation (64 atoms, 12 k-points, spin-polarised, 8 steps): 24 s on 16 vCPUs (AMD EPYC).", "PBEsol+U single point with band energies, 3 runs (64 atoms, 48 k-points, spin-polarised): from 43 s (bands at 10 k-points) to 2.1 min (bands at 49 k-points) on 16 vCPUs (Intel Xeon), summing to 4.0 min.", "PBEsol+U DFPT Γ-point phonons, permittivity and Born charges with their ground state (64 atoms, 12 k-points, further k-points of its own for the field's response, spin-polarised): 11 min on 16 vCPUs (Intel Xeon).", "Together these used 65 vCPU-hours."]}}